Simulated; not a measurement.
{"formula": "SrPt2InSn", "space_group": "P2_1/m", "property": "electric field gradients and quadrupole couplings", "method": {"name": "r²SCAN", "program": "dft", "known_error": "These runs use's own PAW data, which differ from the ground state's."}, "notes": ["The gradients are for atoms at rest. Vzz is the tensor's principal value of largest size. A coupling is the size of eQVzz/h, for the isotope's tabulated quadrupole moment Q (Stone, IAEA, INDC(NDS)-0833, 2021). A site's number counts its element's sites in the structure's order.", "Spin–orbit coupling is left out, which can move the gradients at and beside Pt, In and Sn. In our tests it moved some heavy elements' by next to nothing, and Bi's in Bi₂Se₃ by over half."], "caution": "Some of these results are doubtful; see the notes after them.", "values": {"sites": {"Sr": {"Vzz_1e21_V_per_m2": 3.03, "asymmetry": 0.71, "isotope": "87Sr", "quadrupole_coupling_size_MHz": 22.4, "highest_NQR_line_MHz": 3.57}, "Pt1": {"Vzz_1e21_V_per_m2": 5.84, "asymmetry": 0.75, "Vzz_axis": "along b"}, "Pt2": {"Vzz_1e21_V_per_m2": 23.5, "asymmetry": 0.49, "Vzz_axis": "at 66° to its shortest bond (to Sn)"}, "In": {"Vzz_1e21_V_per_m2": 1.08, "asymmetry": 0.81, "isotope": "115In", "quadrupole_coupling_size_MHz": 20.1, "highest_NQR_line_MHz": 3.17}, "Sn": {"Vzz_1e21_V_per_m2": 5.12, "asymmetry": 0.97}}}, "structure": {"cell": {"a": 4.824, "b": 4.637, "c": 10.444, "beta": 93.2}, "sites": [["Sr", "2e", 0.2347, 0.25, 0.244], ["Pt", "2e", 0.272, 0.25, 0.6343], ["Pt", "2e", 0.8222, 0.25, 0.0029], ["In", "2e", 0.7561, 0.25, 0.5035], ["Sn", "2e", 0.3083, 0.25, 0.8866]], "relaxed_in": "r²SCAN", "starting_structure": "a calculated one from the Open Quantum Materials Database"}, "ground_state": {"method": "r²SCAN", "program": "dft", "energy_above_hull_meV_per_atom": 0, "magnetic_order": "none"}, "notes_on_the_results": {"notes": ["By Löwdin's projections in the DFT code, Pt1's d orbitals hold 9.13 electrons, and dxy + dx²−y² − (dxz + dyz)/2 − dz² is −0.02, with z along the axis of Vzz; Pt2's d orbitals hold 9.13 electrons, and dxy + dx²−y² − (dxz + dyz)/2 − dz² is −0.09, with z along the axis of Vzz. These counts move charge from anions to cations, so they compare only between sites with like neighbours, and to about 0.03 electron. A positive imbalance makes Vzz more positive, but uneven p orbitals, which aren't counted, often outweigh it.", "The gradient at Pt1 and Pt2 is what is left of large parts that cancel.", "At Sr, In and Sn, a coarser mesh of k-points may change the gradient by up to a quarter, or by 0.04 × 10²¹ V/m² where it is small.", "We haven't compared a gradient at Pt1 and Pt2 with measurement, so the known error doesn't cover it.", "Where the asymmetry is near 1, Vzz's sign and axis say little."]}, "run_times": {"this_property": ["r²SCAN single point with electric field gradients (10 atoms, 1,716 k-points): 56 s on 16 vCPUs (Intel Xeon).", "r²SCAN single point with electric field gradients on a coarser k-mesh as a check (10 atoms, 800 k-points): 1.9 min on 4 vCPUs (Intel Xeon).", "r²SCAN single point (10 atoms, 384 k-points): 19 s on 16 vCPUs (AMD EPYC).", "Together these used 28 vCPU-minutes."]}}